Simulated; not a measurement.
{"formula": "Ta5VW4", "space_group": "P4/mmm", "property": "electric field gradients and quadrupole couplings", "method": {"name": "r²SCAN", "program": "dft", "known_error": "In our tests on 74 crystals, none a known magnet or with a U, 83 quadrupole couplings lay typically 10% from the measured ones, but small ones can be far off, and in four salts with nearly degenerate d orbitals Fe's Mössbauer splittings were mostly 1.6 to 3 times too large."}, "notes": ["Spin–orbit coupling is left out, which can move the gradients at and beside Ta and W. In our tests it moved some heavy elements' by next to nothing, and Bi's in Bi₂Se₃ by over half.", "The gradients are those of the magnetic state, whose order, uneven filling of the orbitals or slight distortion can give a site a gradient or an asymmetry that the structure's symmetry forbids.", "The remaining notes are on the crystal's structure and ground state.", "r²SCAN can give a metal moments that are too large, or that the real one lacks, and can choose the wrong order."], "caution": "Some of these results are doubtful; see the notes after them.", "values": {"sites": null}, "structure": {"cell": {"a": 3.227, "c": 16.033}, "sites": [["Ta", "1a", 0, 0, 0], ["Ta", "2g", 0, 0, 0.2013], ["Ta", "2g", 0, 0, 0.4009], ["V", "1d", 0.5, 0.5, 0.5], ["W", "2h", 0.5, 0.5, 0.1006], ["W", "2h", 0.5, 0.5, 0.3027]], "relaxed_in": "r²SCAN", "starting_structure": "a calculated one from the Alexandria database"}, "ground_state": {"method": "r²SCAN", "program": "dft", "energy_above_hull_meV_per_atom": 35, "magnetic_order": "antiferromagnetic"}, "notes_on_the_results": {"notes": ["The gradients are for atoms at rest. Vzz is the tensor's principal value of largest size, in 10²¹ V/m², and η its asymmetry. C_Q is the size of eQVzz/h, for ⁵¹V, which has spin 7/2 and Q = −52 mb (Stone, IAEA, INDC(NDS)-0833, 2021). A site's number counts its element's sites in the structure's order. None is given as a value, since a gradient at V didn't settle.", "The gradient at V didn't settle, since its Vzz of about +0.15 changes by 0.07 on a coarser mesh of k-points.", "Vzz at other sites: Ta1 +0.31, Ta2 −0.16, Ta3 −0.02, W1 +0.22, W2 −1.72. Vzz at Ta and W1 is unsure, since it changes much with the k-points.", "At another element's site that isn't called unsure, a coarser mesh of k-points may change the gradient by up to a quarter, or by 0.04 × 10²¹ V/m² where it is small."]}, "run_times": {"this_property": ["r²SCAN single point with electric field gradients, 2 runs (20 atoms, spin-polarised): 44 s (588 k-points) and 44 s (256 k-points) on 16 vCPUs (AMD EPYC)."]}}